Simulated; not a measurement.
{"formula": "HfTi3Se", "space_group": "Pnma", "property": "vacancy", "of": {"defect": "Ti vacancy", "site": ["Ti", "4c", 0.4244, 0.25, 0.7194], "charge": 0}, "method": {"name": "r²SCAN supercell, relaxed in a fixed cell", "program": "dft", "known_error": "In 25 pure metals the vacancy's energy was 0.3 eV from the measured one on average and up to 1.1 eV off; no alloy or metallic compound was checked, and of magnetic compounds only two oxides, whose O vacancies were 0.3 and 0.9 eV too high."}, "notes": ["It is in an antiferromagnetic supercell of 80 atoms that repeats every 11.1 Å.", "An element's sites are numbered in the order in which the structure lists them.", "The values leave out spin–orbit coupling.", "The remaining notes are on the crystal's structure and ground state.", "r²SCAN can give a metal moments that are too large, or that the real one lacks, and can choose the wrong order."], "caution": "Some of these results are doubtful; see the notes after them.", "values": {"formation_energy_with_its_atom_put_in_its_element_eV": 1.48, "the_same_with_no_atom_moved_eV": 1.87, "element_as": "ω-Ti (space group P6/mmm, lower in r²SCAN than its usual form)", "change_of_net_moment_muB": 1.7}, "structure": {"cell": {"a": 8.711, "b": 3.428, "c": 11.802}, "sites": [["Hf", "4c", 0.1554, 0.25, 0.0027], ["Ti", "4c", 0.0626, 0.25, 0.4158], ["Ti", "4c", 0.3291, 0.25, 0.2931], ["Ti", "4c", 0.4244, 0.25, 0.7194], ["Se", "4c", 0.1523, 0.25, 0.6275]], "relaxed_in": "r²SCAN", "starting_structure": "a calculated one from the Alexandria database"}, "ground_state": {"method": "r²SCAN", "program": "dft", "energy_above_hull_meV_per_atom": 50, "magnetic_order": "antiferromagnetic"}, "notes_on_the_results": {"notes": ["Of the sites that DFT relaxed, the cheapest is Ti3.", "Relaxing moves the nearest atoms: 2 Se by 0.05 Å inwards; 6 Ti by 0.03 to 0.29 Å inwards.", "A learned potential (PET-OMat) gave DFT its first guesses, and found no other low minimum by pushing the atoms around this vacancy. From the undistorted crystal, DFT reached the same energy. Also relaxed: Ti1, 0.03 eV higher (its largest move is Se's 0.13 Å); Ti2, 0.33 eV higher (its largest move is Ti's 0.26 Å). Part of that comparison is only on the relaxation's coarser k-points.", "The crystal lies above a mixture that has elemental Ti, so Ti's chemical potential in it may be above the element's, which would raise the energy by as much.", "The remaining notes are on the crystal's structure and ground state.", "In its magnetic order, a distortion shifts atoms by up to 0.01 Å, which is averaged out in the structure that is given."]}, "run_times": {"this_property": ["The learned potential PET-OMat, relaxations of a supercell with a vacancy (79 atoms, 3 defect positions): 36 s on 16 vCPUs (AMD EPYC).", "r²SCAN relaxation in a fixed cell, 5 runs (12 k-points, spin-polarised): from 4.5 min to 14 min (both of those: 79 atoms, 5 steps) on 16 vCPUs, summing to 46 min.", "r²SCAN single point, 5 runs (spin-polarised): from 28 s (40 atoms, 24 k-points) to 13 min (79 atoms, 12 k-points) on 16 vCPUs, summing to 32 min.", "r²SCAN single point, 2 runs (79 atoms, 120 k-points, spin-polarised): 32 to 46 min each on 32 vCPUs (Intel Xeon).", "Together these used 63 vCPU-hours.", "Its runs, timed or not, include those on the perfect crystal, but not any shared ones behind its element's energy."]}}